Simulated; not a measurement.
{"formula": "LaGaGe2", "space_group": "P4/mmm", "property": "optical response and colour of a metal", "method": {"name": "r²SCAN", "program": "dft", "known_error": "In our tests on 21 metals, its reflectance near 633 nm missed the measured one by 4 percentage points in the median, but by 19 to 28 in copper, TiN and AuAl₂, and in an earlier test by 38 in VN."}, "notes": ["The spectrum is that of independent particles, without local fields or spin–orbit coupling. The free electrons' damping isn't calculated, but taken as 0.1 eV. The transitions between bands are smeared by 0.1 eV, and their lifetimes, which would smooth peaks and dips, are left out.", "A reflectance is a flat surface's at normal incidence, and the colour is that of its mirror reflection in daylight. They and ε are means over polarisations. The film is free-standing and has that mean ε, and the sunlight is AM1.5G. The sphere is far smaller than the wavelength, and a value for a range is a mean over photon energy.", "r²SCAN misplaces the f levels of La, so the transitions from or to them are unreliable.", "The lowest plasmon is taken as the first energy at which ε₁ rises through zero with an ε₂ under 2, or under 5 if that zero is sharp. The strongest peak of energy loss can lie far higher. Over 8 eV ε₁ often grazes zero, so the plasmon can be many eV wide, and another zero could have counted. Its energy hasn't been tested against measurement."], "structure": {"cell": {"a": 4.454, "c": 4.42}, "sites": [["La", "1a", 0, 0, 0], ["Ga", "1c", 0.5, 0.5, 0], ["Ge", "2e", 0, 0.5, 0.5]], "relaxed_in": "r²SCAN", "starting_structure": "a calculated one from the Alexandria database"}, "values": {"unscreened_plasma_energy_of_free_electrons_eV": 6.55, "least_unscreened_plasma_energy_over_polarisations_eV": 6.02, "polarisation_of_plasmon_and_onset": "across c", "lowest_plasmon_eV": 14.58, "interband_onset_eV": null, "reflectance_percent": {"450 nm": 66, "550 nm": 72, "633 nm": 78, "650 nm": 78}, "permittivity_at_633_nm": {"ε1": -23, "ε2": 20}, "interband_ε2": {"0.5 eV": 91, "0.75 eV": 84, "1 eV": 62, "1.25 eV": 45, "1.5 eV": 38, "2 eV": 18, "3 eV": 12, "5 eV": 5.9}, "plasmonic_quality_−ε1/ε2_at_633_nm": 1.1, "colour_CIELAB": {"L*": 88, "a*": 1, "b*": 5, "C*": 5}, "sunlight_absorbed_by_an_opaque_piece_percent": 24, "daylight_through_a_10_nm_film_percent": 21, "width_of_hyperbolic_range_eV": 0.0, "absorption_of_a_small_sphere_in_water_um2_per_um3": {"400 to 700 nm": 13, "700 to 1350 nm": 2.3}, "mean_interband_ε2_from_800_to_2500_nm": 62}, "ground_state": {"method": "r²SCAN", "program": "dft", "energy_above_hull_meV_per_atom": 205, "magnetic_order": "none"}, "notes_on_the_results": {"notes": ["The free electrons' plasma energy is 6.55 eV (6.8 across c and 6.0 along c). The plasmon is given for light polarised across c, where the crystal conducts best. With the transitions between bands, the lowest plasmon lies at 14.58 eV, where that polarisation's ε₁ rises through zero and ε₂, with the free electrons' part, is 0.28.", "For light polarised across c, the ε₂ of the transitions between bands is already over 1 at 0.3 eV, the lowest energy that is looked at, so no onset is given. A clear window, in which it stays under 1 just above the plasmon, is looked for only where the plasmon lies under 5 eV.", "At 633 nm, depending on the polarisation, it reflects 79% across c and 75% along c, a contrast of 4 points.", "The absorption of a small sphere of it in water has no strong, clear peak between 0.5 and 5 eV, but rises to 90 μm² per μm³ by 5 eV. The sphere's plasmon needs ε₁ near −3.5 and a small ε₂."]}, "run_times": {"this_property": ["r²SCAN single point with independent-particle optics (4 atoms, 686 k-points, 65 bands, k·p interpolation between the k-points): 49 s on 4 vCPUs (Intel Xeon)."]}}